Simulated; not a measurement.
{"material": "amorphous Ge₂₄Se₅₅Te₂₁", "nominal_atomic_percent": {"Ge": 24.0, "Se": 55.0, "Te": 21.0}, "how_its_cells_were_made": "A learned potential (a NEP) cooled 6 melts of about 100 atoms (starting temperature 1200 K) at 0.7 K/ps, under 0.3 GPa, and another, PET-MAD, annealed them. VASP, in r²SCAN+rVV10 without spin, then relaxed each glass's atoms and volume at 0 K. The melts were cooled under a load, which was chosen to bring six trial glasses near their measured densities. So fast a quench leaves more disorder than a real glass has, and the composition may really crystallise or unmix.", "cell": "Number 6 of 6. One cell's values scatter about the glass's.", "atoms_in_the_cell": {"Ge": 24, "Se": 55, "Te": 21}, "structure": {"method": "A learned potential's quench, last relaxed in r²SCAN+rVV10 by our DFT code.", "cubic_cell_side_angstrom": 14.837, "positions_angstrom": {"Ge": [[6.56, 3.47, 3.4], [10.36, 8.64, 0.45], [12.79, 13.69, 9.22], [2.38, 9.93, 6.77], [1.02, 8.14, 12.46], [1.54, 5.89, 0.34], [10.3, 12.89, 11.74], [8.78, 9.83, 6.05], [2.4, 11.84, 3.78], [7.02, 14.11, 12.55], [9.62, 3.11, 3.52], [0.6, 14.11, 1.85], [7.06, 10.59, 3.58], [2.21, 8.05, 9.18], [14.58, 5.53, 10.23], [13.39, 8.0, 0.1], [12.76, 13.75, 14.3], [12.22, 1.09, 2.08], [5.48, 14.4, 9.25], [0.53, 5.42, 6.86], [7.26, 8.77, 0.45], [10.84, 10.62, 8.99], [3.59, 5.44, 2.61], [3.39, 3.01, 5.36]], "Se": [[5.94, 0.35, 7.1], [9.18, 14.01, 13.5], [12.15, 11.95, 12.89], [11.7, 13.67, 1.59], [8.9, 10.51, 0.24], [1.79, 0.96, 13.15], [8.73, 6.98, 0.93], [1.56, 1.52, 5.58], [6.73, 12.84, 2.95], [2.13, 5.74, 9.68], [6.47, 10.34, 5.88], [2.62, 7.43, 1.78], [0.17, 13.05, 14.6], [14.57, 1.45, 2.17], [0.48, 8.87, 7.78], [2.59, 3.89, 1.1], [3.97, 3.11, 7.66], [11.25, 1.52, 4.21], [2.34, 6.26, 12.98], [10.64, 14.37, 9.89], [14.03, 5.72, 0.4], [10.33, 11.5, 6.82], [3.37, 12.09, 1.61], [9.23, 11.01, 10.73], [2.87, 5.27, 4.88], [2.96, 14.41, 1.75], [10.72, 5.07, 2.78], [10.84, 5.35, 11.98], [3.84, 13.01, 5.26], [2.34, 9.55, 4.44], [5.6, 0.34, 14.11], [4.77, 1.95, 3.74], [13.12, 11.32, 9.19], [13.1, 2.12, 7.46], [13.3, 5.44, 8.25], [14.38, 14.59, 10.75], [2.52, 9.45, 11.13], [9.3, 9.81, 3.74], [8.78, 7.96, 7.5], [8.07, 3.57, 5.26], [3.36, 0.56, 9.78], [12.19, 8.82, 1.98], [13.94, 7.66, 11.15], [11.63, 8.17, 13.35], [8.04, 2.42, 1.85], [5.95, 5.62, 2.62], [7.28, 0.42, 10.51], [5.67, 9.28, 2.16], [0.16, 12.62, 3.65], [4.85, 3.4, 11.82], [12.66, 1.09, 13.31], [14.19, 3.63, 11.48], [6.88, 6.1, 12.32], [0.4, 9.4, 14.37], [4.07, 8.56, 7.81]], "Te": [[5.46, 5.17, 8.04], [2.12, 3.21, 12.12], [6.25, 11.65, 12.26], [9.05, 6.91, 11.14], [3.0, 13.86, 11.76], [10.55, 3.07, 10.73], [11.14, 8.08, 8.45], [5.78, 8.18, 13.25], [14.24, 5.2, 4.48], [5.1, 11.82, 9.71], [6.22, 2.8, 13.84], [8.12, 13.71, 6.95], [2.44, 12.49, 7.32], [7.3, 3.81, 9.49], [9.86, 3.86, 8.26], [8.56, 14.02, 4.3], [13.14, 14.5, 6.81], [0.81, 12.34, 10.85], [0.78, 2.6, 7.8], [11.26, 2.48, 0.11], [11.62, 5.77, 5.05]]}}, "density": {"method": "The volume that VASP's r²SCAN+rVV10 gave after the learned potential's quench.", "known_error": "It was about 4% under the measured density in 32 chalcogenide glasses and films.", "g_per_cm3": 4.46}, "thermal_conductivity": {"method": "Calculated by the harmonic theory of Allen and Feldman, in r²SCAN+rVV10 without spin, by our plane-wave PAW DFT code. That relaxed the cell's atoms again at its volume, to 0.003 eV/Å, and found its force constants by perturbation theory, at 300 eV and Γ. They were interpolated to 4×4×4 wavevectors, with the long-ranged forces of the Born charges. A mode's diffusivity sums its couplings to the others by the heat flux, and we gave that sum's delta function a Gaussian's standard deviation of 0.35 meV, which is four spacings of the lower half of the modes. The modes have Bose–Einstein statistics, and the structure is frozen at every temperature. Anharmonicity, the long free paths of sound waves, any electrons' heat and a film's interfaces are left out.", "known_error": "It usually reads low, and it failed its check on changes. For about 35 chalcogenide glasses and films at room temperature, it gave a median of about 0.75 of the measured value, and 0.6 to 1.15 for eight in ten. Most bulk selenides read about 0.7, as did Ge₂Sb₂Te₅, the best-measured film, while one laboratory's films and two Te-rich glasses mostly read high. It followed the changes among bulk Ge–Ga–Se glasses, but among like tellurides it did worse than assuming none. Other temperatures are unchecked, and many such glasses soften or crystallise below 600 K.", "at_300_k_w_per_m_k": 0.126, "along_x_y_and_z_at_300_k_w_per_m_k": [0.143, 0.101, 0.133], "by_temperature_w_per_m_k": {"100 K": 0.114, "150 K": 0.121, "200 K": 0.123, "250 K": 0.125, "300 K": 0.126, "400 K": 0.127, "500 K": 0.127, "600 K": 0.127}}, "dielectric_response": {"method": "Perturbation theory in r²SCAN+rVV10 by our DFT code, on one shifted k-point, with the ions' part from the harmonic modes at Γ. One soft mode can dominate that part in a cell.", "known_error": "These weren't checked against measurements, and defect levels in a quenched cell's gap can inflate them. In 99 chalcogenide cells the electronic constant was a median 6% above that of a method in VASP, and the static one 9%. In this cell, the program warned that the k-points may be too few for this response.", "electronic_dielectric_constant": 7.82, "static_dielectric_constant": 11.2, "mean_born_charges_e": {"Ge": 2.37, "Se": -1.16, "Te": 0.33}}, "run_times": ["r²SCAN+rVV10 relaxation, perturbation theory with a field and Allen–Feldman sums in our DFT code (100 atoms): 2,797 s on 16 vCPUs (AMD EPYC)."]}